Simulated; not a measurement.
{"formula": "Ni2As3", "space_group": "R-3c", "property": "plasma frequency and Fermi velocity", "method": {"name": "r²SCAN", "program": "The DFT code and BoltzTraP2 26.3.1", "known_error": "In our tests on 28 metals, its plasma frequencies missed the measured ones by 13% in the median and were mostly too high, most of all in the magnets Fe and FeSn, at 1.7 and 2.6 times the measured."}, "notes": ["BoltzTraP2 interpolated the bands from 417 irreducible k-points. The sums over the Fermi surface are at 300 K, without spin–orbit coupling. The plasma frequency is Drude's, unscreened. All electrons are taken to have one mean free path λ, which isn't calculated. Correlations that make electrons heavier are left out."], "values": {"plasma_frequency_eV": 3.6, "rms_fermi_velocity_1e5_m_per_s": 4.09, "resistivity_times_mean_free_path_1e-16_ohm_m2": 16.5, "lowest_plasma_frequency_eV": 3.47, "highest_plasma_frequency_eV": 3.85, "resistivity_times_mean_free_path_along_best_axis_1e-16_ohm_m2": 15.6, "resistivity_times_mean_free_path_along_worst_axis_1e-16_ohm_m2": 17.1}, "structure": {"cell": {"a": 6.181, "c": 14.223}, "sites": [["Ni", "12c", 0, 0, 0.1579], ["As", "18e", 0.3295, 0, 0.25]], "relaxed_in": "r²SCAN", "starting_structure": "a calculated one from the Alexandria database"}, "ground_state": {"method": "r²SCAN", "program": "dft", "energy_above_hull_meV_per_atom": 87, "magnetic_order": "none"}, "notes_on_the_results": {"notes": ["The plasma frequency is 3.47 eV in the ab plane and 3.85 along c, with a root mean square of 3.60. On their own k-mesh, these sums have 0.47 states per eV and atom at the Fermi level.", "The resistivity times λ is 17.1 × 10⁻¹⁶ Ω m² in the ab plane and 15.6 along c, with a harmonic mean of 16.5."]}, "run_times": {"this_property": ["r²SCAN single point with band energies (10 atoms, 7×7×7 k-mesh, bands at 65 k-points): 10 s on 4 vCPUs (AMD EPYC).", "r²SCAN single point with band energies, 4 runs (10 atoms, 7×7×7 k-mesh): from 10 s (bands at 146 k-points) to 31 s (bands at 320 k-points) on 16 vCPUs, summing to 74 s.", "BoltzTraP2, band interpolation and Boltzmann transport, 3 runs (10 atoms, 4 bands): from 3 s (146 irreducible k-points) to 4 s (417 irreducible k-points) on 4 vCPUs (AMD EPYC), summing to 11 s.", "Together these used 21 vCPU-minutes."]}}